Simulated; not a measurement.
{"formula": "Pb2(SO4)F2", "space_group": "C2/c", "property": "lattice thermal conductivity", "of": {"temperature_K": 600}, "method": {"name": "the phonons' Boltzmann equation with three-phonon, four-phonon and isotope scattering, and wave-like tunnelling between branches, on forces from r²SCAN", "program": "The DFT code, phono3py 4.13 and FourPhonon 1.3, with our own scripts for the force constants", "known_error": "In our tests near 300 K, some in PBEsol, crystals that were too anharmonic for this method or had imaginary modes came out at 0.3 to 4 times the measured value."}, "notes": ["Wavevectors q are in the reciprocal axes of the conventional cell.", "The vibrations are calculated without spin–orbit coupling, which can shift them with such heavy atoms.", "The remaining notes are on the crystal's structure and ground state.", "The gap in r²SCAN is typically 20 to 30% too narrow, by our tests.", "With spin–orbit coupling a gap in r²SCAN is usually too narrow, so it needn't be nearer the real one than the gap without."], "caution": "Some of these results are doubtful; see the notes after them.", "structure": {"cell": {"a": 14.317, "b": 4.434, "c": 8.643, "beta": 107.91}, "sites": [["Pb", "8f", 0.155, -0.0118, 0.0765], ["S", "4e", 0, 0.5463, 0.25], ["O", "8f", -0.0054, 0.2562, 0.6077], ["O", "8f", 0.0899, 0.3609, 0.2874], ["F", "8f", 0.2471, 0.4677, 0.1209]], "relaxed_in": "r²SCAN", "starting_structure": "a measured one from the Crystallography Open Database"}, "values": {"conductivity_W_per_m_K": null}, "ground_state": {"method": "r²SCAN", "program": "dft", "energy_above_hull_meV_per_atom": 0, "magnetic_order": "none"}, "notes_on_the_results": {"notes": ["The conductivity isn't settled, since at 600 K the calculated widths of its phonons are on average 26.8% of their frequencies, counting none as over 100%, and we trust this perturbation theory only up to 8%. Without four-phonon scattering, whose calculated rates are unsure once they are so high, the mean width would be 13.8%. The fitted force constants give no imaginary phonon.", "The solution itself came to 0.76 W/(m K), as a mean over directions. That and the figures below may be far off, and count as no values. In our tests, crystals that were too anharmonic mostly came out at 0.4 to 0.9 times their measured conductivities, but CuI at 4 times. The force constants were fitted to the forces in 78 randomly displaced supercells, with Born charges found by perturbation theory with r²SCAN.", "By direction, the solution came to 0.72 W/(m K) along a, 0.77 along b and 0.78 along c.", "The heat capacity is 2.60 MJ/(m³ K). In displacements as large as classical thermal motion's, the cubic forces are 19% of the harmonic ones. The strongest bonds set that figure, which says little of a loosely held atom. Over all the modes, most of which carry little heat, the phonons' widths are on average 26.8% of their frequencies, and would be 13.8% without four-phonon scattering. Four-phonon collisions make 44% of the scattering of those that carry the heat.", "Half of the heat is carried by phonons below 67 cm⁻¹, and nine tenths below 614, in a spectrum that reaches 1169 and whose widest gap runs from 628 to 972. Half is carried by free paths of over 0.53 nm, in modes that hold 5.6% of the heat capacity. Half is carried by phonons that are faster than 1.2 km/s, and half by those that live longer than 0.58 ps. These medians follow whichever modes still carry the heat, so more scattering can raise them.", "By frequency, in steps of 200 cm⁻¹ from zero, the shares of the heat are 71, 5, 12, 6, 0 and 6%. By branch, counted from the lowest at each wavevector, the first 6 carry 14, 14, 13, 2, 2 and 1%, and the other 48 together 54%.", "These are the 8 modes with the largest shares of the heat on this mesh of 462 wavevectors, each with its number of equivalent wavevectors, its frequency, speed and lifetime, and their joint share: branch 3 at q = (0, 0, 1/7), ×2, 22 cm⁻¹, 3.7 km/s, 3.4 ps, 2.7%; branch 3 at q = (0, 1/11, 0), ×2, 26 cm⁻¹, 3.6 km/s, 2.2 ps, 2.3%; branch 3 at q = (1/3, 0, 0), ×2, 29 cm⁻¹, 3.3 km/s, 2.3 ps, 2.2%; branch 2 at q = (0, 1/11, 1/7), ×4, 19 cm⁻¹, 1.9 km/s, 4.8 ps, 2.1%; branch 2 at q = (0, 1/11, 0), ×2, 13 cm⁻¹, 1.8 km/s, 8.0 ps, 2.0%; branch 3 at q = (0, 1/11, 1/7), ×4, 32 cm⁻¹, 3.0 km/s, 1.1 ps, 1.3%; branch 3 at q = (1/3, 0, −1/7), ×2, 32 cm⁻¹, 3.1 km/s, 1.3 ps, 1.1%; branch 2 at q = (0, 0, 1/7), ×2, 11 cm⁻¹, 1.8 km/s, 5.2 ps, 1.0%. The modes nearest Γ also stand for the longer waves that the mesh misses, so their shares, and those of the lowest frequencies, depend on the mesh. The four-phonon rates are sampled at random, so the lifetime and share of a mode that is scattered mostly that way can be far off.", "It would be 20% higher without four-phonon scattering, the same with one isotope of each element, and the same by relaxation times, which treat every collision as resisting the flow. Tunnelling between modes gives 78% of it, or 0.59 W/(m K), which is left out of the shares of the heat above. In grains of 100 nm, whose walls scatter every phonon, it is 0.75 W/(m K), or 99% as much. That includes 0.59 W/(m K) of tunnelling, which was calculated again with the walls' scattering added to the modes' widths. Of the heat in those grains, tunnelling aside, half is carried below 70 cm⁻¹ and nine tenths below 615, and the lowest three branches carry 39%. With tunnelling, the conductivity within such a grain is 0.71 W/(m K) along a, 0.77 along b and 0.78 along c. Tunnelling isn't calculated again for the mean values without four-phonon scattering and with one isotope of each element, but is held at 0.59 W/(m K).", "By the fitted force constants, the lowest optical mode at Γ is 42 cm⁻¹, moving the atoms mostly along b, with 85% of its kinetic energy on Pb; and the lowest mode of the waves that double the cell, at q = (0, 0, 1/2), is 20 cm⁻¹, with 90% of its kinetic energy on Pb. Under 40 cm⁻¹ the fit can be off by tens of cm⁻¹, and can hide a weak instability. A mode can be low because its atoms are heavy, so these shares needn't show which atom is held most loosely.", "At 600 K its phonons are strongly damped. Heat then also shifts their frequencies, which is left out, and can change the value by a third or more.", "A separate calculation of its harmonic spectrum, by frozen waves, found no imaginary mode at its own wavevectors."]}, "run_times": {"this_property": ["Drawing of randomly displaced supercells: 1 s on 4 vCPUs (AMD EPYC).", "r²SCAN single point, 68 runs: from 7 s (54 atoms, 2×2×2 k-mesh) to 24 s (90 atoms, 2×2×2 k-mesh) on 16 vCPUs (AMD EPYC), summing to 14 min.", "r²SCAN single point, 14 runs: from 21 s (54 atoms, 6 k-points) to 30 s (90 atoms, 2 k-points) on 4 vCPUs (AMD EPYC), summing to 6.1 min.", "r²SCAN DFPT permittivity and Born charges with their ground state (18 atoms, 36 k-points, further k-points of its own for the field's response): 12 s on 16 vCPUs (AMD EPYC).", "phono3py and FourPhonon, phonon Boltzmann transport with three-phonon scattering and randomly sampled four-phonon processes, after a fit of force constants to given forces (18 atoms, 462 three-phonon q-points): 6.2 min on 16 vCPUs (AMD EPYC).", "Together these used 5.8 vCPU-hours."]}}